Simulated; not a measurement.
{"formula": "Mg3Ti2Al18", "space_group": "Fd-3m", "property": "Bader charges", "method": {"name": "r²SCAN, with Bader's analysis of the density", "program": "our DFT code", "known_error": "In our tests on over 100 crystals, our DFT code's and VASP's mean charges of an element differed by 0.01 e in the median, and by about 0.3 e at most, in perchlorates, where our DFT code's match a calculation with all the electrons."}, "notes": ["Sites are numbered by element in the order of the structure's list, and are given only where an element's atoms differ by 0.05 e or more.", "A Bader charge is not an oxidation state: in a salt it's usually smaller, and in an alloy it also counts how the atoms share the space.", "Our own script averages the atoms' charges, and gives any maximum of the density on a bond between two like atoms of a non-metal or metalloid to those atoms.", "Electrons between the atoms, as in an electride, count as an atom's unless the density has a maximum there."], "values": {"mean_charges_e": {"Mg": 1.51, "Ti": 0.75, "Al": -0.34}, "charges_of_unlike_sites_e": {"Al1": -0.28, "Al2": -0.37}, "mean_basin_volumes_Å3": {"Mg": 7.3, "Ti": 11.4, "Al": 19.4}}, "structure": {"origin_choice": 2, "cell": {"a": 14.657}, "sites": [["Mg", "8a", 0.125, 0.125, 0.125], ["Mg", "16c", 0, 0, 0], ["Ti", "16d", 0.5, 0.5, 0.5], ["Al", "48f", 0.4865, 0.125, 0.125], ["Al", "96g", 0.0589, 0.0589, 0.3253]], "relaxed_in": "r²SCAN", "starting_structure": "a calculated one from the Materials Project"}, "ground_state": {"method": "r²SCAN", "program": "our DFT code", "energy_above_hull_meV_per_atom": 0, "magnetic_order": "none"}, "run_times": {"this_property": ["Our DFT code, r²SCAN single point with Bader charges (46 atoms, 5×5×5 k-mesh): 35 s on 16 vCPUs (AMD EPYC)."]}}